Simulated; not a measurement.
{"formula": "Sc6In2O", "space_group": "Fm-3m", "property": "dilute substitutional solute", "of": {"solute": "Si"}, "method": {"name": "r²SCAN supercell, relaxed in a fixed cell and corrected for its strain", "program": "dft", "known_error": "In pure non-magnetic metals, plain r²SCAN missed 22 measured heats of solution by 0.13 eV on average and up to 0.5, 32 changes of volume by 0.6 Å³ and up to 3.8, with transition metals' the worst, and 18 bindings with a vacancy by 0.07 eV and up to 0.2, and all three heats at saturation were 0.3 to 0.7 eV too high; no compound was checked; no magnet was checked in this functional."}, "notes": ["One atom of Si took the place of one of In or O or Sc in a ferromagnetic supercell of 54 atoms that repeats every 11.0 Å, and the atoms were relaxed in the fixed cell. Each of three unlike sites was calculated.", "The remaining notes are on the crystal's structure and ground state.", "r²SCAN can give a metal moments that are too large, or that the real one lacks, and can choose the wrong order."], "structure": {"cell": {"a": 8.981}, "sites": [["Sc", "24e", 0.2504, 0, 0], ["In", "8c", 0.25, 0.25, 0.25], ["O", "4a", 0, 0, 0]], "relaxed_in": "r²SCAN", "starting_structure": "a calculated one from the Alexandria database"}, "values": {"replaces": "In", "heat_of_solution_from_its_element_eV": -1.46, "chemical_potential_of_the_replaced_atom_for_that_heat_from_its_element_eV": -1.53, "heat_of_solution_at_saturation_eV": 0.7, "change_of_volume_Å3_per_solute_atom": -9.8}, "ground_state": {"method": "r²SCAN", "program": "dft", "energy_above_hull_meV_per_atom": 24, "magnetic_order": "ferromagnetic"}, "notes_on_the_results": {"notes": ["Its heat of solution on In is −1.46 eV, counted from Si (space group Fd-3m), so dissolving it gives off heat. By these energies the host lies above a mixture of other phases, and so can't grow in equilibrium. The conditions that those would set stand in for its growth, and of them the one that favours the solute most is taken, with a chemical potential, counted from the element at 0 K, of −1.53 eV for In, in equilibrium with elemental Sc and solid Sc₃In from the Materials Project. The heat would be 0.05 eV on O and 0.74 eV on Sc, in the growth that favours each. So those differences needn't be site preferences. The Si prefers the site of In to that of O by 1.51 eV where the host is grown poorest in In, and the site of In to that of O by 1.22 eV where it is poorest in O or Sc. At saturation the heat on In is 0.70 eV, with chemical potentials, counted from the elements at 0 K, of −2.16 eV for Si and −1.53 eV for In, in equilibrium with elemental Sc, solid Sc₃In from the Materials Project and solid Sc₅Si₃ from the Materials Project. The higher the heat at saturation, the less dissolves. The host lies 24 meV per atom above its competing phases of other formulas, and is taken as level with them for the chemical potentials, which is a convention: setting them by the host and some of those phases could move a heat by many times that much.", "With the Si on In, relaxing moves the nearest atoms: 12 Sc by 0.07 Å inwards. The Si stays on the site, and as nearest neighbours has 12 Sc at 3.10 Å. By the cell's stress and the host's bulk modulus, each atom of Si would shrink the crystal by 9.8 Å³, or 49% of a mean atom's volume. For the fixed cell's strain, 0.02 eV has been taken off its energy there. The Si has next to no moment. It changes the crystal's net moment by +0.66 μB.", "On O the Si would change the volume by +29.1 Å³, and has 6 Sc at 2.46 Å. On Sc it would change the volume by −2.5 Å³, and has 8 Sc at 2.89 to 3.19 Å, 1 O at 2.99 Å and 4 In at 3.22 to 3.27 Å.", "No site between the atoms was calculated. Each cell was relaxed again after the Si had been pushed 0.3 Å off its place, so that no symmetry could hold it. That gained no more than 0.02 eV. A lower form may still have been missed. Zero-point motion and the entropy of vibrations are left out."]}, "run_times": {"this_property": ["Choice of a supercell: 2 s on 16 vCPUs (AMD EPYC).", "r²SCAN single point, 3 runs (9 atoms, 810 k-points, spin-polarised): 1.8 to 1.9 min each on 4 vCPUs (Intel Xeon), summing to 5.6 min.", "r²SCAN single point, 3 runs (54 atoms, 135 k-points, spin-polarised): 3.9 to 7.4 min each on 16 vCPUs, summing to 16 min.", "r²SCAN relaxation in a fixed cell, 9 runs (54 atoms, 20 k-points, spin-polarised): from 1.7 min (4 steps) to 8.1 min (6 steps) on 16 vCPUs, summing to 29 min.", "Together these used 12 vCPU-hours.", "Its runs, timed or not, include those on the perfect crystal, but not any shared ones behind its elements' energies and its competing phases."]}}